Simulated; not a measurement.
{"formula": "Cs3Y2PaSe6", "space_group": "C2/m", "property": "orbital make-up of the electronic states", "method": {"name": "r²SCAN+rVV10, with Löwdin's projections of the states", "program": "our DFT code", "known_error": "In our tests on 61 crystals, our DFT code and VASP agreed within 0.05 eV on a centre and 1 point on a share nine times in ten, but another choice of orbitals often changes a share by 10 to 60% of itself, and typically moves a centre by 0.1 eV, or by 0.3 for an early metal's d and 0.7 for a metal's p."}, "notes": ["Our DFT code projects the states on free atoms' orbitals, made orthogonal by Löwdin's method, and our own script averages over energy, so counts and shares are approximate.", "A shell's centre is the mean energy of the middle 80% of its filled states, over all its element's atoms, and its marks are the means around their 10% and 90% points. Its count includes its share of the bonds, so a formally empty shell has one too.", "Energies are from the Fermi level, and states are counted down to −12 eV, or −17 for Cs 5p, Y 4d, Pa 6d and Se 4p. A shell may have gaps between its marks, so its centre is a mean and needn't be a level. Weight in a distant band can pull a mark far out, and the centre too.", "In reality the 5f states of Pa are much changed by spin–orbit coupling and by correlation, which are left out, so their figures are only a rough guide.", "Densities of states are of both spins, and are converged to about 5%, except beside narrow peaks and in dips. Those at the Fermi level are averaged over about 0.1 eV, so beside a steep edge they take in its tail.", "The empty d shell of Cs isn't projected on, though those of Ca, Sr and Ba are. So the other atoms' figures take in part of that weight, and can read up to about a fifth higher than they would beside one of those three.", "The rest of the states lies in shells that aren't named, such as most elements' outer s, or in no orbital, as between the atoms. Most metals' empty p shells aren't projected on, so their neighbours' counts and shares take in part of that weight.", "The d shells of Y and Pa are wide enough to take in part of the neighbours' states, so their weight in the filled states and at the Fermi level can be too high.", "These states are calculated without spin–orbit coupling, which would split Cs 5p and Se 4p.", "The remaining notes are on the crystal's structure and ground state.", "Few compounds of Pa have been made, so a missing competing phase is likelier than usual.", "A partly filled 5f shell has several states in r²SCAN, and a calculation can end in one that is up to 0.1 eV per atom above the lowest, with another gap and another ranking of the magnetic orders.", "r²SCAN puts the filled 5f levels of protactinium too high and the empty ones too low, which can close a gap.", "r²SCAN+rVV10 can give a metal moments that are too large, or that the real one lacks, and can choose the wrong order."], "caution": "The crystal's structure or ground state is in some doubt; see the notes after the results.", "structure": {"cell": {"a": 7.313, "b": 12.662, "c": 8.692, "beta": 106.28}, "sites": [["Cs", "2a", 0, 0, 0], ["Cs", "4g", 0, 0.3332, 0], ["Y", "4h", 0, 0.1673, 0.5], ["Pa", "2d", 0, 0.5, 0.5], ["Se", "4i", 0.2277, 0, 0.6887], ["Se", "8j", 0.2307, 0.3328, 0.689]], "relaxed_in": "r²SCAN+rVV10", "starting_structure": "a calculated one from the Alexandria database"}, "values": {"filled_shells": {"Cs 5p": {"electrons_per_atom": 6.0, "centre_eV": -10.6, "lower_mark_eV": -11.1, "upper_mark_eV": -10.3}, "Y 4d": {"electrons_per_atom": 1.8, "centre_eV": null, "lower_mark_eV": null, "upper_mark_eV": -1.8}, "Pa 6d": {"electrons_per_atom": 2.4, "centre_eV": null, "lower_mark_eV": null, "upper_mark_eV": -2.6}, "Pa 5f": {"electrons_per_atom": 1.9, "centre_eV": -1.44, "lower_mark_eV": -3.7, "upper_mark_eV": -0.2}, "Se 4p": {"electrons_per_atom": 4.8, "centre_eV": -3.96, "lower_mark_eV": -5.0, "upper_mark_eV": -3.1}}, "states_at_the_fermi_level_per_eV_per_atom": 0.49, "mean_states_per_eV_per_atom_in_ranges_from_the_fermi_level": {"−1.5 to 0 eV": 0.11, "−0.3 to 0 eV": 0.26, "0 to 0.3 eV": 0.62, "0 to 1.5 eV": 0.99}, "shares_at_the_fermi_level_percent": {"Pa 5f": 43, "Y 4d": 28, "Pa 6d": 10, "Se 4p": 5, "the rest": 13}, "states_at_the_fermi_level_per_eV_per_atom_of_its_element": {"Y 4d": 0.84, "Pa 6d": 0.59, "Pa 5f": 2.56, "Se 4p": 0.054}}, "ground_state": {"method": "r²SCAN+rVV10", "program": "our DFT code", "energy_above_hull_meV_per_atom": 16, "magnetic_order": "antiferromagnetic"}, "notes_on_the_results": {"notes": ["Part of Y 4d lies far down, among the s bands, which pull its lower mark down to −12.1 eV, and can pull its centre too, which comes out at −4.66 eV, so neither is given as a value.", "Part of Pa 6d lies far down, among the s bands, which pull its lower mark down to −14.1 eV, and can pull its centre too, which comes out at −5.47 eV, so neither is given as a value.", "Within 1.5 eV of the Fermi level the density of states, per eV and atom and averaged over about 0.1 eV, is highest (2.24) at +1.05 eV. It stays above half of that from +0.88 to +1.23 eV. Unaveraged, it is under 0.002, as in a gap or a very light band, from about −2.67 to −0.72 eV.", "The remaining notes are on the crystal's structure and ground state.", "The ground state's moments on protactinium are the spins alone, without the orbital moments that spin–orbit coupling brings. The real moments on protactinium, and their order, may be quite different, or they may vanish."]}, "run_times": {"this_property": ["Our DFT code, r²SCAN+rVV10 single point with density of states (24 atoms, 108 k-points, 484-point k-mesh for the density of states, spin-polarised): 15 min on 16 vCPUs (Intel Xeon)."]}}